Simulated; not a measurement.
{"formula": "ZrGeO4", "space_group": "I4_1/a", "property": "the elastic constants, and the bulk, shear and Young's moduli", "method": {"name": "small strains, starting from the crystal as relaxed in BLYP", "program": "our DFT code", "run_in": "BLYP", "as_run": ["Our DFT code strained the relaxed crystal, in BLYP."], "in_general": "The cell is strained slightly along each independent direction, its atoms are relaxed, and the elastic constants are read from the stresses, in the ground state's own method and magnetic order. The moduli are Hill's means for a dense polycrystal at 0 K. They say how a perfect crystal gives at first, and nothing of when it yields or breaks. Our DFT code, VASP or ABINIT gives the forces and stresses, and our own scripts fit the constants to them. Outside our DFT code they also relax the atoms, and they correct VASP's stress for its cutoff."}, "notes": ["Our DFT code strained the relaxed crystal, in BLYP."], "structure": {"origin_choice": 2, "cell": {"a": 4.952, "c": 10.846}, "sites": [["Zr", "4a", 0, 0.25, 0.125], ["Ge", "4b", 0, 0.25, 0.625], ["O", "16f", 0.1737, 0.0182, 0.2948]], "relaxed_in": "BLYP", "starting_structure": "a measured one from the Crystallography Open Database"}, "values": {"bulk_modulus_in_GPa": 187, "shear_modulus_in_GPa": 81, "Young's_modulus_in_GPa": 213}, "notes_on_the_results": {"notes": ["Elastic constants in GPa (atoms relaxed under strains of about 1%, x along a and y in the plane of a and b): C₁₁ = 362, C₁₂ = 151, C₁₃ = 114, C₃₃ = 244, C₄₄ = 61.7, C₆₆ = 99.3, C₁₆ = 15.5.", "A polycrystal, by Hill's mean: bulk modulus 187 GPa, shear modulus 81.1 GPa, Young's modulus 213 GPa, Poisson's ratio 0.31."]}, "run_times": {"this_calculation": ["Our DFT code, BLYP relaxation in a fixed cell for the elastic constants, 3 runs (12 atoms, 128 k-points): from 12 s (1 step) to 33 s (4 steps) on 4 vCPUs (Intel Xeon), summing to 77 s.", "Our DFT code, BLYP relaxation in a fixed cell for the elastic constants, 2 runs (12 atoms, 128 k-points, 5 steps): 6 to 17 s each on 16 vCPUs.", "Together these used 11 vCPU-minutes."]}}